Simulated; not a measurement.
{"material": "amorphous Hf₅₉La₄₁ oxide", "nominal_atomic_percent": {"Hf": 21.11, "La": 14.67, "O": 64.22}, "how_its_cells_were_made": "The learned potential PET-MAD-S 1.6 cooled 6 melts of about 100 atoms (starting temperature 4400 to 4500 K) at 97 to 300 K/ps, with its pressure corrected to DFT's, to 45% of their starting temperature, and then to 300 K in a few ps. VASP, in r²SCAN+rVV10 without spin, then relaxed each glass's atoms and volume at 0 K. Springs kept the hot anions from pairing. So fast a quench leaves more disorder than a real glass has, and the composition may really crystallise or unmix.", "cell": "Number 3 of 6. One cell's values scatter about the glass's.", "atoms_in_the_cell": {"Hf": 21, "La": 16, "O": 66}, "structure": {"method": "A learned potential's quench, last relaxed in r²SCAN+rVV10 by our DFT code.", "cubic_cell_side_angstrom": 11.319, "positions_angstrom": {"Hf": [[7.37, 2.2, 4.46], [3.08, 0.35, 0.41], [7.64, 8.34, 0.71], [7.26, 7.24, 8.26], [6.38, 10.68, 2.55], [3.66, 2.07, 9.04], [11.26, 3.76, 8.09], [1.68, 8.75, 5.17], [5.78, 10.2, 8.96], [4.06, 7.79, 7.3], [6.21, 1.54, 0.22], [1.49, 0.15, 3.34], [2.47, 5.67, 1.36], [10.46, 11.27, 5.34], [1.08, 2.82, 0.59], [1.74, 8.77, 1.25], [9.34, 2.9, 10.62], [2.03, 9.31, 9.13], [2.72, 5.3, 9.28], [0.33, 0.79, 9.33], [9.52, 9.72, 9.16]], "La": [[7.83, 5.1, 2.26], [6.33, 4.83, 10.41], [11.03, 6.94, 7.0], [5.14, 7.35, 3.46], [7.84, 9.36, 5.87], [8.15, 5.19, 5.65], [10.31, 7.82, 3.26], [9.73, 11.3, 1.19], [11.15, 3.92, 3.95], [4.91, 4.06, 6.56], [10.59, 6.66, 10.87], [4.7, 7.89, 11.11], [2.0, 1.83, 6.22], [4.07, 2.93, 3.12], [8.3, 1.44, 7.75], [4.67, 10.99, 5.69]], "O": [[3.25, 7.62, 1.61], [0.93, 8.48, 10.75], [3.1, 3.52, 5.14], [0.71, 7.07, 4.92], [8.64, 7.17, 6.7], [8.76, 4.62, 11.32], [9.37, 3.6, 8.71], [1.19, 10.71, 5.47], [3.12, 0.77, 4.37], [3.92, 9.84, 7.97], [0.31, 1.68, 4.6], [2.61, 10.48, 1.94], [8.56, 0.65, 5.15], [10.71, 4.55, 6.33], [0.06, 2.77, 10.02], [11.15, 1.73, 7.49], [6.74, 5.35, 8.0], [1.41, 4.09, 2.19], [1.13, 9.16, 3.22], [6.09, 9.72, 4.31], [7.44, 2.3, 10.1], [6.36, 6.6, 1.16], [9.08, 7.07, 1.37], [9.33, 9.31, 11.14], [7.14, 6.54, 4.02], [0.61, 5.6, 8.74], [0.73, 6.94, 1.59], [3.15, 9.82, 10.83], [3.88, 5.28, 2.68], [9.96, 7.8, 8.92], [0.2, 10.15, 8.88], [2.25, 0.53, 8.79], [6.05, 3.8, 4.25], [2.93, 7.45, 9.25], [6.41, 11.21, 7.31], [6.53, 9.84, 10.78], [3.64, 8.5, 5.28], [5.94, 7.74, 6.52], [5.7, 8.98, 1.76], [4.27, 1.81, 7.13], [4.46, 3.92, 9.12], [7.56, 0.85, 1.49], [4.97, 0.72, 9.95], [9.61, 0.58, 9.9], [7.5, 7.08, 10.24], [2.07, 3.4, 8.27], [3.57, 5.84, 7.38], [7.32, 2.91, 6.33], [5.89, 0.98, 3.87], [9.53, 10.76, 7.24], [10.76, 11.11, 3.2], [8.18, 9.67, 2.27], [3.85, 5.67, 11.01], [1.7, 8.43, 7.21], [2.06, 1.6, 2.0], [0.9, 0.5, 11.29], [5.44, 8.09, 8.89], [5.93, 3.3, 0.95], [2.93, 2.29, 10.99], [4.87, 0.51, 1.39], [10.09, 9.28, 5.13], [7.67, 9.33, 8.39], [10.41, 2.45, 1.04], [1.48, 4.75, 11.05], [9.71, 5.71, 3.84], [8.8, 3.28, 3.68]]}}, "density": {"method": "The volume that VASP's r²SCAN+rVV10 gave after the learned potential's quench.", "known_error": "It was 4% from the measured density (root mean square) in 45 oxide glasses and dense films.", "g_per_cm3": 8.05}, "thermal_conductivity": {"method": "Calculated by the harmonic theory of Allen and Feldman, in r²SCAN+rVV10 without spin, by our plane-wave PAW DFT code. That relaxed the cell's atoms again at its volume, to 0.003 eV/Å, and found its force constants by perturbation theory, at 500 eV and Γ. They were interpolated to 4×4×4 wavevectors, with the long-ranged forces of the Born charges. A mode's diffusivity sums its couplings to the others by the heat flux, and we gave that sum's delta function a Gaussian's standard deviation of 0.94 meV, which is four spacings of the lower half of the modes. The modes have Bose–Einstein statistics, and the structure is frozen at every temperature. Anharmonicity, the long free paths of sound waves, any electrons' heat and a film's interfaces are left out.", "known_error": "It usually reads low, and it failed its check on films. For about 55 bulk oxide glasses at room temperature, it gave a median 0.8 of the measured value, and 0.65 to 1.1 for eight in ten. About a quarter of those were measured as diffusivities, which we multiplied by our own heat capacities. For 19 oxide and nitride films the median was 0.8 too, but that range was 0.5 to 1.6, and it predicted the changes between one laboratory's films no better than assuming none. In–Zn and In–Ga–Zn oxides read 0.45 to 0.75, and no oxide of Hf or Zr could be checked. Other temperatures are nearly unchecked, and the cold values can be much lower still, as Si₃N₄'s was at 100 K.", "at_300_k_w_per_m_k": 0.772, "along_x_y_and_z_at_300_k_w_per_m_k": [0.764, 0.761, 0.79], "by_temperature_w_per_m_k": {"100 K": 0.411, "150 K": 0.552, "200 K": 0.654, "250 K": 0.724, "300 K": 0.772, "400 K": 0.83, "500 K": 0.861, "600 K": 0.879}}, "dielectric_response": {"method": "Perturbation theory in r²SCAN+rVV10 by our DFT code, on a shifted 2×2×2 mesh, with the ions' part from the harmonic modes at Γ. One soft mode can dominate that part in a cell.", "known_error": "These weren't themselves checked against measurements. In 356 oxide cells both constants were a median 2% above those of a method in VASP, whose static constant erred by about 25% against measured oxides. That one was 1.6 to 1.8 times too high for five of nine films with much La or Zr, and only 0.4 to 0.6 of the four highest measured constants, those of Nb₂O₅, SrTa₂O₆, LaLuO₃ and a bismuth borate.", "electronic_dielectric_constant": 4.33, "static_dielectric_constant": 26.0, "mean_born_charges_e": {"Hf": 4.75, "La": 4.21, "O": -2.53}}, "notes_on_the_results": {"remarks": ["1 of the 6 melts showed Bragg peaks at first, and ended amorphous only when cooled again, faster."]}, "run_times": ["r²SCAN+rVV10 relaxation, perturbation theory with a field and Allen–Feldman sums in our DFT code (103 atoms): 946 s on 16 vCPUs (AMD EPYC)."]}